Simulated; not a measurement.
{"property": "core-level binding energies and their shifts (XPS)", "surface": "bare β-Si₃N₄(0001)", "species": "AlMe2Cl (chlorodimethylaluminium), adsorbed whole. Its Al is bonded to 1 N of the surface; 1 of its C is bonded to 1 Si of the surface; its Cl is bonded to 1 Si of the surface.", "structure_from": "r²SCAN+rVV10 in our DFT code relaxed it, after a search with a learned potential. It's the lowest structure found in which the adsorbate stays whole, but the search also met a lower product of a reaction. In that functional it lies at -4.18 eV from the clean slab and the free adsorbate.", "series": ["Core levels after adsorption of the methylaluminium chlorides on bare β-Si₃N₄(0001), changing the number of Cl", "Core levels after adsorption of compounds of Al on bare β-Si₃N₄(0001), changing the ligands", "Core levels after adsorption of AlMe2Cl on β-Si₃N₄(0001), changing how the surface is ended"], "slab": "The slab was cut from the bulk crystal, with five atomic planes. Its lowest layers are held at the bulk's places, and their cut bonds are capped with H. Its top was annealed with the learned potential PET-MAD-S 1.6, and r²SCAN+rVV10 then chose among several forms. Here its cell has 45 Si, 60 N, 24 H, Al, 2 C and Cl in all, on 1.50 nm², which makes 0.67 of the added species per nm². This is the cleaved face, whose threefold Si and twofold N atoms have states in the gap. The crystal's own narrow channels run straight through the slab, to its held back. The clean face is metastable, as a rearranged form of a slab of 123 atoms lies about 1.5 eV lower in r²SCAN+rVV10.", "definition": "A binding energy is the energy that takes one electron out of that atom's core shell, with the other electrons relaxed and the nuclei held, as in the main line of an X-ray photoelectron spectrum (XPS). It counts from the clean face's vacuum level, with the substrate's own lines held where they are on the clean face, as spectra are aligned in practice. A measured spectrum counts from the sample's Fermi level, and so lies several eV lower, so it's the distances between the lines here, the substrate's included, that compare with one. A shift is this line less the other, so that a positive one is a higher binding energy. Its initial-state part is the change in the depth of the shell's Kohn–Sham level without a hole, and its final-state part is the rest, which is negative where the hole is better screened. Satellites, multiplets and vibrations are left out.", "method": "Plane-wave PAW DFT in VASP 6.6.1, in r²SCAN, HSE06 and PBEsol, all on that one structure, with a cutoff of 450 eV, real-space projectors, Gaussian smearing of 0.05 eV, the Γ point, and the Coulomb kernel cut off across the vacuum. The PAW files are Si_GW, N_GW, H, Al_GW, C and Cl_GW. Each energy is the difference of two self-consistent total energies, with and without the hole (ΔSCF). The hole is spherical and has no spin, and the rest of the core is frozen. The runs have no spin. The electron leaves the slab. Our own classical correction turns the thin slab, with a hole in every cell, into a thick solid with one hole. It treats the hole as a charge in a layered dielectric (after Komsa and Pasquarello, Phys. Rev. Lett. 110, 095505, 2013), whose permittivity is the slab's own answer to a field in r²SCAN. With a hole the bands' fillings are held, with few or no empty bands, so VASP's warnings of too few bands and of their order are expected. The energy is minimised until a step gains under 3 meV, or for at most 16 steps (twice, if those still gain over 30), in PBEsol from the ground state's orbitals, and then in each other functional from the last one's. That aims at the state which grows out of the ground state, though where the hole pulls an empty level down, electrons can drift into it. Charges are Bader's, from critic2, and count the hole's own. They're only a rough guide to a shift, since a hole makes its atom's basin swell, and the border between two atoms of one element moves easily. So a species' gain of Bader electrons overstates what the hole draws from the slab, most of all where its atom is bonded to the surface. A bond here is a distance within about 0.4 Å of the sum of two covalent radii.", "scale": "The calculation gives only differences, so each functional is made to match one measured line of each element, which no shift depends on: Al 2p3/2 at 72.7 eV from the Fermi level in aluminium (as given by Preobrajenski et al., 2021), with HSE06 made to match r²SCAN on AlCl3 gas instead; Cl 2p3/2 at 207.39 eV in HCl gas (as given by Beach, 1985); C 1s at 290.84 eV in CH4 gas (as given by Wang and Chong, 2025); Si 2p3/2 at 107.1 eV in SiH4 gas (our estimate from the 107.3 eV that Ozaki et al., 2016 give for Si 2p, which we take for the doublet's centre); N 1s at 405.52 eV in NH3 gas (as given by Jana and Herbert, 2023). ", "known_errors": "Our lab check was on OH, water and small molecules on oxides, half of them on TiO₂. r²SCAN missed 14 measured shifts between two lines of one element in one sample by 0.30 eV on average, or 11% of their mean size (HSE06 by 0.31 eV and PBEsol by 0.29 eV), and by 1.1 at most, and had the right sign in 14 of the 14 of 0.2 eV or more. It missed 4 distances between lines of unlike elements by 0.34 eV on average, or 0.16% (HSE06 by 0.26 eV and PBEsol by 0.53 eV), and by 0.5 at most. That met our own marks. It had no case like this one, with such a species on this sort of substrate, so these values' errors may be larger. The scale of Al is set in a metallic crystal, and carries over to other materials less well. On such scales r²SCAN's binding energies of gases were off from measurements by -0.1 to +0.1 eV for Sn, -1.2 to -0.3 eV for Ti, -1.1 to -0.3 eV for Cr, +0.3 to +0.4 eV for Fe and +0.2 to +0.9 eV for Co (at most 0.3%), and no other element was tested. A distance between such a line and another element's has that error too, and shifts between like compounds should be surer. On the molecules by which we chose the PAW files, r²SCAN's shifts differed on average from those of all-electron PySCF, whose whole core relaxes, by 0.15 eV for Al (6%; 6 molecules; 0.09 eV in the final-state part alone), 0.09 eV for Cl (3%; 7 molecules; 0.03 eV in the final-state part alone), 0.05 eV for C (1%; 10 molecules; 0.03 eV in the final-state part alone), 0.18 eV for Si (7%; 6 molecules; 0.11 eV in the final-state part alone) and 0.04 eV for N (1%; 8 molecules; 0.02 eV in the final-state part alone). In tests on a few insulators and semiconductors, a line moved by 0.03 eV on average and 0.16 at most with the holes twice as far apart, at the same coverage (21 holes, in PBEsol); by 0.03 eV on average and 0.10 at most with a thicker slab (9 holes, in PBEsol); by 0.01 eV on average and 0.08 at most with a finer k-mesh (15 holes, in PBEsol); by 0.03 eV on average and 0.13 at most with a cutoff of 600 eV and exact projectors (9 holes, in r²SCAN). Between our thin slabs of one compound, the distance of the substrate's own lines from each other varies by up to about 0.4 eV (0.7 in SrTiO₃). No shift of a surface species from a free molecule was checked against measurements, and such a one also has the error of the face's vacuum level. The lines are for this coverage, and include the field of the species in the other cells. In three PBEsol tests outside metals, a quarter of the coverage moved a line by 0.14 to 0.37 eV, or 14 to 27% of the species' change to the vacuum level. A line also depends on its structure: bonds 0.02 Å shorter moved one molecule's Hf 4f by 0.22 eV.", "substrate": {"about": "Its own lines are of a hole on one atom near the clean slab's middle, which is only 3 Å under its outermost atoms, moved by their initial-state shifts to the mean of that element's atoms there.", "binding_energy_eV": {"Si 2p3/2": {"r²SCAN": 106.81, "HSE06": 106.81, "PBEsol": 106.73}, "N 1s": {"r²SCAN": 402.64, "HSE06": 402.66, "PBEsol": 402.81}}, "standard_deviation_of_those_atoms'_levels_in_r²SCAN_eV": {"Si": 0.15, "N": 0.25}, "electronic_permittivity_in_the_slab's_middle_in_r²SCAN": 4.3, "change_of_the_vacuum_level_from_the_clean_face's_in_r²SCAN_eV": -0.91}, "lines": [{"line": "Al 2p3/2", "atom": "Al1", "which_is": "Al in AlMe2Cl, bonded to 2 C and Cl, and to N of the surface", "atoms_like_it_with_itself": 1, "bond_lengths_ang": {"C": [1.92, 2.22], "Cl": [2.4], "surface N": [1.79]}, "height_over_the_clean_face's_outermost_heavy_atom_ang": 1.5, "binding_energy_eV": {"r²SCAN": 81.04, "HSE06": 81.04, "PBEsol": 80.84}, "shifts": [{"from": "free AlMe2Cl's Al bonded to 2 C and Cl", "eV": {"r²SCAN": 0.59, "HSE06": 0.6, "PBEsol": 0.47}, "initial-state_part_in_r²SCAN_eV": 2.03, "final-state_part_in_r²SCAN_eV": -1.44}], "in_r²SCAN": {"bader_charge_without_and_with_the_hole_e": [2.32, 2.4], "species'_gain_of_bader_electrons_with_the_hole": 0.33, "correction_for_the_hole's_images_already_included_eV": 2.11}}, {"line": "Cl 2p3/2", "atom": "Cl2", "which_is": "Cl in AlMe2Cl, bonded to Al, and to Si of the surface", "atoms_like_it_with_itself": 1, "bond_lengths_ang": {"Al": [2.4], "surface Si": [2.19]}, "height_over_the_clean_face's_outermost_heavy_atom_ang": 1.7, "binding_energy_eV": {"r²SCAN": 206.47, "HSE06": 206.46, "PBEsol": 206.42}, "shifts": [{"from": "free AlMe2Cl's Cl bonded to Al", "eV": {"r²SCAN": 1.12, "HSE06": 1.14, "PBEsol": 1.05}, "initial-state_part_in_r²SCAN_eV": 2.72, "final-state_part_in_r²SCAN_eV": -1.6}], "in_r²SCAN": {"bader_charge_without_and_with_the_hole_e": [-0.78, -0.04], "species'_gain_of_bader_electrons_with_the_hole": 0.22, "correction_for_the_hole's_images_already_included_eV": 2.08}}, {"line": "C 1s", "atom": "C3", "which_is": "C in AlMe2Cl, bonded to 3 H and Al, and to Si of the surface", "atoms_like_it_with_itself": 1, "bond_lengths_ang": {"H": [1.09, 1.11, 1.11], "Al": [2.22], "surface Si": [1.9]}, "height_over_the_clean_face's_outermost_heavy_atom_ang": 1.4, "binding_energy_eV": {"r²SCAN": 291.16, "HSE06": 291.19, "PBEsol": 291.15}, "shifts": [{"from": "free AlMe2Cl's C bonded to 3 H and Al", "eV": {"r²SCAN": 1.25, "HSE06": 1.24, "PBEsol": 1.16}, "initial-state_part_in_r²SCAN_eV": 2.69, "final-state_part_in_r²SCAN_eV": -1.44}], "in_r²SCAN": {"bader_charge_without_and_with_the_hole_e": [-0.8, -1.49], "species'_gain_of_bader_electrons_with_the_hole": 0.25, "correction_for_the_hole's_images_already_included_eV": 2.08}}, {"line": "C 1s", "atom": "C4", "which_is": "C in AlMe2Cl, bonded to 3 H and Al", "atoms_like_it_with_itself": 1, "bond_lengths_ang": {"H": [1.09, 1.09, 1.09], "Al": [1.92]}, "height_over_the_clean_face's_outermost_heavy_atom_ang": 2.8, "binding_energy_eV": {"r²SCAN": 290.13, "HSE06": 290.19, "PBEsol": 290.19}, "shifts": [{"from": "free AlMe2Cl's C bonded to 3 H and Al", "eV": {"r²SCAN": 0.22, "HSE06": 0.25, "PBEsol": 0.19}, "initial-state_part_in_r²SCAN_eV": 1.3, "final-state_part_in_r²SCAN_eV": -1.08}], "in_r²SCAN": {"bader_charge_without_and_with_the_hole_e": [-0.8, -1.42], "species'_gain_of_bader_electrons_with_the_hole": 0.15, "correction_for_the_hole's_images_already_included_eV": 2.31}}, {"line": "Si 2p3/2", "atom": "Si5", "which_is": "surface Si bonded to 3 N, and to C of the species", "atoms_like_it_with_itself": 1, "bond_lengths_ang": {"N": [1.63, 1.77, 1.82], "species C": [1.9]}, "height_over_the_clean_face's_outermost_heavy_atom_ang": -0.2, "binding_energy_eV": {"r²SCAN": 106.48, "HSE06": 106.49, "PBEsol": 106.43}, "shifts": [{"from": "the substrate's own line", "eV": {"r²SCAN": -0.33, "HSE06": -0.32, "PBEsol": -0.3}, "initial-state_part_in_r²SCAN_eV": -0.35, "final-state_part_in_r²SCAN_eV": 0.02}], "in_r²SCAN": {"bader_charge_without_and_with_the_hole_e": [3.0, 2.77], "correction_for_the_hole's_images_already_included_eV": 1.9}}, {"line": "N 1s", "atom": "N6", "which_is": "surface N bonded to 2 Si, and to Al of the species", "atoms_like_it_with_itself": 1, "bond_lengths_ang": {"Si": [1.68, 1.73], "species Al": [1.79]}, "height_over_the_clean_face's_outermost_heavy_atom_ang": -0.3, "binding_energy_eV": {"r²SCAN": 403.0, "HSE06": 403.05, "PBEsol": 403.16}, "shifts": [{"from": "the substrate's own line", "eV": {"r²SCAN": 0.36, "HSE06": 0.39, "PBEsol": 0.35}, "initial-state_part_in_r²SCAN_eV": 0.23, "final-state_part_in_r²SCAN_eV": 0.13}], "in_r²SCAN": {"bader_charge_without_and_with_the_hole_e": [-2.31, -1.72], "correction_for_the_hole's_images_already_included_eV": 1.93}}, {"line": "Si 2p3/2", "atom": "Si7", "which_is": "surface Si bonded to 3 N, and to Cl of the species", "atoms_like_it_with_itself": 1, "bond_lengths_ang": {"N": [1.68, 1.69, 1.76], "species Cl": [2.19]}, "height_over_the_clean_face's_outermost_heavy_atom_ang": -0.3, "binding_energy_eV": {"r²SCAN": 108.2, "HSE06": 108.28, "PBEsol": 108.05}, "shifts": [{"from": "the substrate's own line", "eV": {"r²SCAN": 1.39, "HSE06": 1.47, "PBEsol": 1.32}, "initial-state_part_in_r²SCAN_eV": 1.42, "final-state_part_in_r²SCAN_eV": -0.03}], "in_r²SCAN": {"bader_charge_without_and_with_the_hole_e": [3.02, 2.81], "correction_for_the_hole's_images_already_included_eV": 1.91}}], "agreement_of_the_functionals": {"shifts_whose_sign_they_agree_on": 7, "shifts_whose_sign_they_disagree_on": 0, "their_mean_span": "0.08 eV, or 11% of the shifts' mean size"}, "clean_face's_top_atoms'_binding_energies_in_r²SCAN_eV": ["N bonded to 3 Si, 0.0 Å deep: 404.16", "Si bonded to 3 N, 0.5 Å deep: 107.24", "N bonded to 2 Si, 0.2 Å deep: 401.74", "Si bonded to 4 N, 1.6 Å deep: 106.64", "N bonded to 3 Si, 1.7 Å deep: 402.12", "N bonded to 3 Si, 1.7 Å deep: 402.98"], "structure": {"about": "In Å, with z along the outward normal. The atoms with lines are numbered, and the rest of the species and the slab's nearest atoms follow.", "cell_ang": [[13.158, 0.0, 0.0], [-6.579, 11.395, 0.0], [0.0, 0.0, 22.0]], "atoms": ["Al1 0.00 0.00 0.00", "Cl2 -2.01 -1.29 0.24", "C3 -0.51 2.16 -0.08", "C4 1.32 -0.45 1.32", "Si5 -1.13 2.99 -1.68", "N6 -0.24 -0.30 -1.75", "Si7 -1.26 -1.63 -1.78", "H 2.29 -0.10 0.97", "H 1.39 -1.54 1.45", "H 1.12 -0.02 2.29", "H 0.56 1.89 -0.25", "H -0.51 2.84 0.76", "H -1.30 1.41 0.15", "N -2.76 3.12 -1.69", "N -2.27 -1.64 -3.14", "Si 0.21 0.61 -3.15", "N -0.27 -3.06 -1.50", "N -0.50 2.19 -3.13", "N -0.31 4.60 -1.49", "N 2.15 3.19 -1.67", "N 1.92 0.79 -3.11", "Si -1.33 -1.61 -4.62", "N -0.32 -0.21 -4.61", "Si -1.14 -4.48 -1.93", "Si -3.64 3.21 -3.07", "Si -1.00 2.98 -4.60", "Si 1.34 4.56 -1.94", "Si 1.39 -3.08 -1.97", "N 1.84 -1.99 -3.18", "Si -4.02 -1.42 -3.09", "Si -1.11 6.04 -1.95", "N 3.84 -0.63 -1.67", "N -2.72 -4.38 -1.68", "N -4.47 -0.61 -1.69", "N -0.30 -3.01 -4.59", "N -2.72 3.14 -4.61", "N -0.29 4.57 -4.60"]}, "run_times": ["the ground state of a slab in VASP, in PBEsol and then r²SCAN and then HSE06, with its answer to a field (133 atoms): 1,161 s on 16 vCPUs (AMD EPYC).", "a core hole of a slab in VASP, in PBEsol and then r²SCAN and then HSE06, 7 runs (133 atoms): 711 to 1,003 s each on 16 vCPUs (AMD EPYC, Intel Xeon)."]}